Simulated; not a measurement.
{"property": "energy of a planar fault", "host": "CdS", "host_structure": "wurtzite", "fault": "inclusion of four cubically stacked layers on (0 0 0 1)", "series": ["The inclusion of four cubically stacked layers on (0 0 0 1) in wurtzite crystals", "Planar faults in wurtzite CdS"], "definition": "The energy is the excess over the perfect crystal, for each unit of the fault's area. The energy is the whole inclusion's, with both its faces.", "method": "r²SCAN, with plane waves and PAW, in a periodic cell of 32 atoms with no vacuum, and one fault in its 54 Å. The stacking defines the structure, so none was searched for. The atoms and the cell relaxed along the normal, keeping the threefold symmetry. The plane waves faded out smoothly about a cutoff of 390 eV, with Gaussian smearing of 0.01 eV, and energies are taken to zero width. It was relaxed on 7×7×1 (generalised) k-points, and its energy is on 11×11×1 (generalised). The DFT code's search for lower electronic states ran on each final structure, and included magnetic ones. HSE06, PBEsol and LDA repeated it as single points on r²SCAN's structures, at 300, 300 and 300 eV. The structures were scaled by 0.991 for PBEsol and 0.979 for LDA, which brings the pure host to that functional's own volume. HSE06 took the coarser mesh, and its energies add r²SCAN's change from that to the finer one. TASK gave band edges alone. There is no spin–orbit coupling, and no vibration or temperature. Neighbours are listed out to 3.10 Å, or to 1.22 times the nearest one's distance if that is more.", "known_errors": "Against measured intrinsic, I2 and single Shockley faults in 20 semiconductors, the median error was 10% (6 mJ/m²) in r²SCAN, 11% in HSE06, 18% in PBEsol and 29% in LDA. r²SCAN missed by a factor of 1.7 to 4.6 in ZnO, where it was low, and in GaN, InN, BeO, ZnS and ZnSe, where it was high. Other stackings' energies weren't checked. Cells half as long again moved 14 faults' energies by 1.2 mJ/m² (0.5%) on average, and at most by 9 (2.5%).", "fault_energy_mJ_per_m2": {"r2SCAN": 24.5, "HSE06": 24.0, "PBEsol": 14.9, "LDA": 9.3}, "agreement": "The methods agree on the sign. They span 15.2, or 84% of their mean size.", "band_edges": {"about": "These are one-electron levels of the repeated cell, with no exciton. Each shift is from the perfect crystal's edge, aligned by the atoms' potentials midway between faults, and a narrowing over the gap means that the bands overlap. r²SCAN looked for the edges at the crystal's valleys and along lines of the plane's zone, and the other functionals took its best k-points, which are in the cell's first two reciprocal vectors. A share is a level's within 11 Å of a fault's middle, where 44% of the atoms lie. A level that the fault binds weakly or repels depends on the faults' spacing, and on the field that their steps of potential leave between them. A shift away from the gap comes from the repetition, and a lone fault has none. Against 12 measured falls of an exciton's energy at stacking faults, HSE06's narrowing had a median error of 23% (0.03 eV). It was within 15% for six of seven faults in 4H-SiC and 78% too large for the (4,1) fault, and 31 to 52% too small in GaN, ZnO and GaAs. Other boundaries' levels weren't checked. Cells half as long again moved five narrowings by 0.02 eV (14%) on average, and more than doubled 3C-SiC's, which is polar.", "HSE06": {"perfect_gap_eV": 2.194, "narrowing_eV": 0.054, "last_filled_level": {"shift_eV": 0.021, "share_near_a_fault": 0.53, "k_in_the_plane": [0.0, 0.0]}, "first_empty_level": {"shift_eV": -0.033, "share_near_a_fault": 0.55, "k_in_the_plane": [0.0, 0.0]}}, "r2SCAN": {"perfect_gap_eV": 1.64, "narrowing_eV": 0.054, "last_filled_level": {"shift_eV": 0.021, "share_near_a_fault": 0.53, "k_in_the_plane": [0.0, 0.0]}, "first_empty_level": {"shift_eV": -0.033, "share_near_a_fault": 0.55, "k_in_the_plane": [0.0, 0.0]}}, "TASK": {"perfect_gap_eV": 2.77, "narrowing_eV": 0.077, "last_filled_level": {"shift_eV": 0.028, "share_near_a_fault": 0.55, "k_in_the_plane": [0.0, 0.0]}, "first_empty_level": {"shift_eV": -0.049, "share_near_a_fault": 0.62, "k_in_the_plane": [0.0, 0.0]}}, "agreement_on_the_narrowing": "The methods agree on the sign. They span 0.023, or 37% of their mean size."}, "rise_in_an_electron's_potential_energy_across_the_fault_towards_the_cation_face_eV": {"r2SCAN": -0.157, "HSE06": -0.164, "PBEsol": -0.136, "LDA": -0.122}, "at_the_fault_r2SCAN": {"energy_for_each_cell_of_the_plane_meV": 23.0, "area_of_that_cell_ang2": 15.02, "on_the_coarser_mesh_mJ_per_m2": 24.6, "expansion_along_the_normal_ang": 0.022, "before_relaxing_mJ_per_m2": 24.7, "layers_by_cubic_or_hexagonal_stacking": "hhhhhhcccchhhhhh", "nearest_inequivalent_atoms": [{"element": "S", "height_ang": -3.81, "stacking": "cubic", "neighbours_ang": "3 Cd at 2.545, 1 Cd at 2.550", "bader_charge_e": -0.94}, {"element": "Cd", "height_ang": -2.97, "stacking": "cubic", "neighbours_ang": "3 S at 2.545, 1 S at 2.550", "bader_charge_e": 0.94}, {"element": "S", "height_ang": -0.42, "stacking": "cubic", "neighbours_ang": "3 Cd at 2.545, 1 Cd at 2.550", "bader_charge_e": -0.94}, {"element": "Cd", "height_ang": 0.42, "stacking": "cubic", "neighbours_ang": "3 S at 2.545, 1 S at 2.550", "bader_charge_e": 0.94}, {"element": "S", "height_ang": 2.97, "stacking": "cubic", "neighbours_ang": "3 Cd at 2.545, 1 Cd at 2.550", "bader_charge_e": -0.94}, {"element": "Cd", "height_ang": 3.8, "stacking": "cubic", "neighbours_ang": "3 S at 2.545, 1 S at 2.550", "bader_charge_e": 0.94}]}, "perfect_crystal_r2SCAN": {"space_group": "P6_3mc (186)", "unstrained_cell_to_which_the_indices_refer": {"a_ang": 4.164, "b_ang": 4.164, "c_ang": 6.765, "alpha": 90.0, "beta": 90.0, "gamma": 120.0}, "bulk_modulus_at_fixed_shape_and_sites_GPa": 60, "unstrained_gap_eV": 1.64, "atoms": [{"element": "S", "neighbours_ang": "3 Cd at 2.544, 1 Cd at 2.550", "bader_charge_e": -0.95}, {"element": "Cd", "neighbours_ang": "3 S at 2.544, 1 S at 2.550", "bader_charge_e": 0.95}]}, "structure_r2SCAN": {"space_group": "R3m (160)", "cell_ang": [[4.164, 0.0, 0.0], [2.082, 3.606, 0.0], [-2.082, 1.202, 54.143]], "atoms_ang": ["Cd 0.000 0.000 -0.010", "S 2.082 3.606 2.539", "Cd 4.164 2.404 3.374", "S 4.164 2.404 5.923", "Cd 2.082 3.606 6.757", "S 2.082 3.606 9.306", "Cd 4.164 2.404 10.140", "S 4.164 2.404 12.689", "Cd 2.082 3.606 13.523", "S 2.082 3.606 16.072", "Cd 4.164 2.404 16.906", "S 4.164 2.404 19.455", "Cd 2.082 3.606 20.288", "S 2.082 3.606 22.838", "Cd 2.082 1.202 23.675", "S 2.082 1.202 26.225", "Cd 0.000 2.404 27.061", "S 0.000 2.404 29.611", "Cd 2.082 3.606 30.447", "S 2.082 3.606 32.997", "Cd 2.082 1.202 33.835", "S 2.082 1.202 36.384", "Cd 2.082 3.606 37.218", "S 2.082 3.606 39.767", "Cd 2.082 1.202 40.601", "S 2.082 1.202 43.150", "Cd 2.082 3.606 43.985", "S 2.082 3.606 46.534", "Cd 2.082 1.202 47.368", "S 2.082 1.202 49.917", "Cd 2.082 3.606 50.751", "S 2.082 3.606 53.300"]}, "run_times": ["r²SCAN relaxation of the perfect crystal, in the DFT code (4 atoms): 13 s on 8 vCPUs (AMD EPYC).", "r²SCAN relaxation of a fault, with single points of it and of the perfect crystal, in the DFT code (32 atoms): 242 s on 16 vCPUs (Intel Xeon).", "HSE06 single points on r²SCAN's structures, in the DFT code (32 atoms): 654 s on 16 vCPUs (Intel Xeon 6975P-C).", "PBEsol search for the perfect crystal's volume, in the DFT code (4 atoms): 5 s on 8 vCPUs (AMD EPYC).", "PBEsol single points on r²SCAN's structures, in the DFT code (32 atoms): 86 s on 16 vCPUs (Intel Xeon).", "LDA search for the perfect crystal's volume, in the DFT code (4 atoms): 4 s on 8 vCPUs (AMD EPYC).", "LDA single points on r²SCAN's structures, in the DFT code (32 atoms): 73 s on 16 vCPUs (Intel Xeon 6975P-C).", "TASK single points on r²SCAN's structures, in the DFT code (32 atoms): 193 s on 16 vCPUs (Intel Xeon 6975P-C)."]}